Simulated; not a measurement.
{"formula": "ZnFeF4", "space_group": "Cmmm", "property": "band gap and magnetic moments under pressure", "method": {"name": "r²SCAN+U (U = 2.5 eV on Fe), from cells of slightly less and more volume with the shape and atoms relaxed, at 0 K", "program": "dft", "known_error": "In our tests of r²SCAN on nine mostly stiff crystals without moments, the gap's dE/d ln V was on average 1.0 eV from the measured one and its dE/dP 7 meV per GPa, though a soft crystal's error per GPa can be many times that, and those tests say nothing of a magnet's slopes."}, "notes": ["The remaining notes are on the crystal's structure and ground state.", "In our tests on five chlorides and bromides, the gap in r²SCAN with a U was up to 1.5 eV too narrow. We have tested no fluoride, whose gap may be several eV too narrow.", "r²SCAN+U can choose the wrong magnetic order, or give one to a crystal that really has none."], "values": {"gap_slope_with_pressure_meV_per_GPa": 18.2, "gap_slope_with_log_volume_eV": -2.09, "least_direct_gap_slope_with_log_volume_eV": -2.03, "log_moment_slope_with_log_volume": 0.0, "hydrostatic_bulk_modulus_GPa": 115}, "structure": {"cell": {"a": 6.653, "b": 6.655, "c": 3.219}, "sites": [["Zn", "2a", 0, 0, 0], ["Fe", "2c", 0.5, 0, 0.5], ["F", "4g", 0.2972, 0, 0], ["F", "4j", 0, 0.1962, 0.5]], "relaxed_in": "r²SCAN+U (U = 2.5 eV on Fe)", "starting_structure": "a calculated one from the Alexandria database"}, "ground_state": {"method": "r²SCAN+U", "program": "dft", "energy_above_hull_meV_per_atom": 7, "band_gap_eV": 2.17, "magnetic_order": "antiferromagnetic"}, "notes_on_the_results": {"notes": ["With 2% less and more volume (steps of 0.02 in ln V), and the shape and atoms relaxed, in the same magnetic order, the pressure changes by +2.41 and −2.20 GPa, which is a bulk modulus of 115 GPa. Each 1% of volume changes a by 0.40%, b by 0.40% and c by 0.20%.", "The r²SCAN+U gap changes by +44 meV when squeezed and by −40 meV when stretched, so dE/d ln V is −2.09 eV and dE/dP is 18.2 meV per GPa.", "The least direct gap changes by +42 meV when squeezed and by −39 meV when stretched, so its dE/d ln V is −2.03 eV and its dE/dP is 17.7 meV per GPa.", "The integral of the spin density's size, which is 0.67 μB per atom, changes by 0.00% when squeezed and by 0.00% when stretched, so d ln m/d ln V is 0.00."]}, "run_times": {"this_property": ["r²SCAN+U relaxation in a fixed cell, 6 runs (12 atoms, 256 k-points, spin-polarised): from 11 s (1 step) to 18 s (4 steps) on 16 vCPUs (AMD EPYC), summing to 84 s.", "r²SCAN+U single point with band energies, 3 runs (12 atoms, 256 k-points, bands at 62 k-points, spin-polarised): 7 to 17 s each on 16 vCPUs (AMD EPYC), summing to 37 s.", "Together these used 32 vCPU-minutes."]}}